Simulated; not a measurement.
{"formula": "Ag2CdGeS4", "space_group": "Pmn2_1", "property": "effective masses", "method": {"name": "r²SCAN without spin–orbit coupling or phonons, as the bare bands' conductivity masses, averaged over each edge's carriers at 300 K", "program": "The DFT code and BoltzTraP2 26.3.1", "known_error": "In our tests against HSE06 with spin–orbit coupling, r²SCAN's mean masses were 8% off for the electrons of 12 semiconductors and 13% off for the holes of nine, which were mostly too light."}, "notes": ["A carrier's mass is the harmonic mean over directions.", "The distance to the next band is the least at one k-point, among the states within 0.1 eV of the edge.", "The remaining notes are on the crystal's structure and ground state.", "r²SCAN puts Cu's and Ag's filled d levels too high, so such a compound's gap is typically 0.6 to 1.1 eV too narrow, and can close."], "structure": {"cell": {"a": 7.785, "b": 7.102, "c": 6.654}, "sites": [["Ag", "4b", 0.2411, 0.1729, 0], ["Cd", "2a", 0, 0.3583, 0.4805], ["Ge", "2a", 0, 0.6739, 0.9847], ["S", "2a", 0, 0.3818, 0.8652], ["S", "2a", 0, 0.6802, 0.3191], ["S", "4b", 0.2318, 0.8313, 0.8779]], "relaxed_in": "r²SCAN", "starting_structure": "a calculated one from the Materials Project"}, "values": {"electron_mass_mₑ": 0.18, "electron_masses_by_direction_mₑ": {"along a": 0.18, "along c": 0.18, "along b": 0.19}, "electron_density_of_states_mass_mₑ": 0.17, "effective_density_of_conduction_states_at_300_K_per_cm3": 1.8e+18, "conduction_bottom_at": "Γ", "distance_to_the_next_conduction_band_eV": 1.11, "hole_mass_mₑ": 0.91, "hole_masses_by_direction_mₑ": {"along a": 0.41, "along b": 2.2, "along c": 2.3}, "hole_density_of_states_mass_mₑ": 1.3, "effective_density_of_valence_states_at_300_K_per_cm3": 3.7e+19, "valence_top_at": "Γ", "distance_to_the_next_valence_band_eV": 0.01}, "ground_state": {"method": "r²SCAN", "program": "dft", "energy_above_hull_meV_per_atom": 0, "magnetic_order": "none"}, "run_times": {"this_property": ["r²SCAN single point with band energies, 6 runs (16 atoms, 36 k-points): from 21 s (bands at 36 k-points) to 2.0 min (bands at 320 k-points) on 16 vCPUs, summing to 6.2 min.", "BoltzTraP2, band interpolation and Boltzmann transport (16 atoms, 5 bands, 307 irreducible k-points): 11 s on 4 vCPUs (AMD EPYC).", "Together these used 1.7 vCPU-hours."]}}